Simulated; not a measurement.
{"formula": "NaBiF4", "space_group": "P4/mmm", "property": "Bader charges", "method": {"name": "r²SCAN, with Bader's analysis of the density", "program": "our DFT code", "known_error": "In our tests on over 100 crystals, our DFT code's and VASP's mean charges of an element differed by 0.01 e in the median, and by about 0.3 e at most, in perchlorates, where our DFT code's match a calculation with all the electrons."}, "notes": ["A Bader charge is not an oxidation state: in a salt it's usually smaller, and in an alloy it also counts how the atoms share the space.", "Our own script averages the atoms' charges, and gives any maximum of the density on a bond between two like atoms of a non-metal or metalloid to those atoms.", "The values leave out spin–orbit coupling.", "The remaining notes are on the crystal's structure and ground state.", "Without spin–orbit coupling, the gap in r²SCAN of a compound of Pb, Bi or Po can be far wider than the real one, as it is in PbTe and Bi₂Te₃.", "With spin–orbit coupling a gap in r²SCAN is usually too narrow, so it needn't be nearer the real one than the gap without."], "values": {"mean_charges_e": {"Na": 0.91, "Bi": 2.27, "F": -0.8}, "mean_basin_volumes_Å3": {"Na": 8.3, "Bi": 16.4, "F": 15.0}}, "structure": {"cell": {"a": 3.92, "c": 5.537}, "sites": [["Na", "1a", 0, 0, 0], ["Bi", "1d", 0.5, 0.5, 0.5], ["F", "4i", 0, 0.5, 0.2594]], "relaxed_in": "r²SCAN", "starting_structure": "a calculated one, made by putting other elements into a structure from the Materials Project or the Crystallography Open Database and relaxing it with the learned potential PET-OMat"}, "ground_state": {"method": "r²SCAN", "program": "our DFT code", "energy_above_hull_meV_per_atom": 15, "magnetic_order": "none"}, "notes_on_the_results": {"notes": ["The remaining notes are on the crystal's structure and ground state.", "The crystal lies 15 meV per atom above another structure of this formula, one from our own calculations in space group P3."]}, "run_times": {"this_property": ["Our DFT code, r²SCAN single point with Bader charges (6 atoms, 490 k-points): 6 s on 4 vCPUs (AMD EPYC)."]}}